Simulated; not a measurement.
{"formula": "MnPt2Cu5", "space_group": "Pbam", "property": "magnetocrystalline anisotropy and orbital moments", "method": {"name": "r²SCAN with spin–orbit coupling, in the projected form, by second variation, summed by tetrahedra, without the spins' canting", "program": "dft", "known_error": "On 20 ferromagnetic metals in our tests, given their measured structures and orders, it had the measured easy direction for 16 and the anisotropy constant within a factor of two for 10, but another order can reverse its sign. r²SCAN has no unique form for spins that can tilt. On 60 random magnets with small cells, in the DFT code but with smearing, older PAW data and coarser k-meshes, the spin–orbit part in its multicollinear form, which we trust less, differed from the projected form's by a median of 21%, and had the other sign for 6."}, "notes": ["The anisotropy is for 0 K, and includes the dipolar energy. We haven't tested the orbital moments against measurements.", "An element's sites are numbered as they come in the structure.", "The remaining notes are on the crystal's structure and ground state.", "r²SCAN can give a metal moments that are too large, or that the real one lacks, and can choose the wrong order."], "caution": "Some of these results are doubtful; see the notes after them.", "structure": {"cell": {"a": 5.267, "b": 10.522, "c": 3.713}, "sites": [["Mn", "2a", 0, 0, 0], ["Pt", "4h", 0.252, 0.1247, 0.5], ["Cu", "2c", 0, 0.5, 0], ["Cu", "4g", 0.0038, 0.2514, 0], ["Cu", "4h", 0.2469, 0.372, 0.5]], "relaxed_in": "r²SCAN", "starting_structure": "a calculated one from the Alexandria database"}, "values": {"anisotropy_constant_MJ_per_m3": 0.39, "anisotropy_energy_meV_per_magnetic_atom": 0.25, "easy_axis": "c", "hard_axis": "a", "direction_is_clear_of_the_k_point_error": true, "orbital_moments_μB": {"spins along c": {"Mn": 0.021, "Pt": 0.017, "Cu1": 0.003, "Cu2": 0.002, "Cu3": 0.002}, "spins along b": {"Mn": 0.024, "Pt": 0.015, "Cu1": 0.003, "Cu2": 0.004, "Cu3": 0.002}}}, "ground_state": {"method": "r²SCAN", "program": "dft", "energy_above_hull_meV_per_atom": 22, "magnetic_order": "antiferromagnetic"}, "notes_on_the_results": {"notes": ["In the calculated order, spins are parallel out to 5.27 Å, and opposed in all of the Mn–Mn pairs at 5.88 Å and in none at 6.44 Å. The real crystal's pattern can be another.", "Spin–orbit coupling is added to the collinear state by second variation. In r²SCAN the spin moments within atomic spheres are Mn ±3.98, Pt ±0.10, Cu1 ±0.06, Cu2 ±0.04, Cu3 ±0.04 μB.", "The easiest direction is c. Spins along b cost 0.249 meV per magnetic atom more, and along a, the hardest, 0.261. The barrier between the first two is K = 0.388 MJ/m³, to within about 0.043 from the k-points and how they are summed.", "In meV per magnetic atom, the energy along b less that along c is made of +0.098 from spin–orbit coupling in second variation with smearing, +0.055 from removing the smearing and +0.097 from the dipolar fields between the atoms (without a sample's shape). Half the change in each element's spin–orbit energy is Mn −0.283, Pt +0.300, Cu +0.025. That splits what two elements cause together equally between them, and would add up to the first part if second order were exact. The shares leave out what removing the smearing adds, so they are at best a rough guide to which element causes the anisotropy.", "Orbital moments are means over a site's atoms, projected on orthogonalised (Löwdin) atomic orbitals, in second variation, and positive where parallel to the atom's spin.", "The elements' parts nearly cancel, so second variation may be far off a self-consistent result.", "The dipolar part is summed over the spin density of the run without spin–orbit coupling. It leaves out each atom's field on itself, taking an atom to be all the points that lie nearest to it. With touching spheres as the atoms, it would be +0.096 meV per magnetic atom, in place of +0.097.", "In its projected form, r²SCAN sees the spin density only along the direction that is being tested, so a tilt of the spins away from that direction has no exchange field. Symmetry lets the spins cant when they lie along some of these directions. The projected form leaves out the energy of that canting, which can exceed the whole anisotropy, and reverse its sign.", "By the DFT code's own check, second variation's spin–orbit part may be off even in sign, through terms of higher order in the coupling or too coarse a k-mesh.", "The finest k-mesh has 5,832 points. The directions' energies are summed on it by tetrahedra, which have no smearing but converge more slowly with the k-mesh. The density, the spin and orbital moments and the elements' shares have a Gaussian smearing of 0.1 eV. The PAW data and the cutoff, of 627 eV, are the defaults of the DFT code."]}, "run_times": {"this_property": ["r²SCAN single point (16 atoms, 216 k-points, spin-polarised): 34 s on 16 vCPUs (Intel Xeon).", "NumPy and SciPy, dipolar sum over the spin density: 5 s on 16 vCPUs (Intel Xeon).", "r²SCAN single point with force-theorem magnetic anisotropy, continued from the converged state, 2 runs (16 atoms, 216 k-points, spin-polarised): 6.6 min (1,728-point k-mesh for the non-self-consistent bands) and 13 min (5,832-point k-mesh for the non-self-consistent bands) on 16 vCPUs (Intel Xeon).", "Together these used 5.4 vCPU-hours."]}}